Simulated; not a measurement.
{"formula": "Sr6Mn3FeO14", "space_group": "Amm2", "property": "orbital make-up of the electronic states", "method": {"name": "r²SCAN+U (U = 1.7 eV on Mn and 2.5 eV on Fe), with Löwdin's projections of the states", "program": "our DFT code", "known_error": "In our tests on eleven compounds of Cr to Ni, VASP's U, which acts on other orbitals than our DFT code's, gave the d states 1 to 9 points more of the valence edge, in one made the lowest empty state another band's, and moved the d states' centre up by up to 0.4 eV and the anion's p down by up to 0.6 in the five where those were compared, while another choice of orbitals often changes a share by 10 to 60% of itself."}, "notes": ["Our DFT code projects the states on free atoms' orbitals, made orthogonal by Löwdin's method, and our own script averages over energy, so counts and shares are approximate.", "A shell's centre is the mean energy of the middle 80% of its filled states, over all its element's atoms, and its marks are the means around their 10% and 90% points. Its count includes its share of the bonds, so a formally empty shell has one too.", "What a shell has below the lowest energy that is counted, as in the 2s bands of N, O and F, is left out, so its count can be short.", "Energies are from the Fermi level, and states are counted down to −12 eV. A shell may have gaps between its marks, so its centre is a mean and needn't be a level. Weight in a distant band can pull a mark far out, and the centre too.", "The U lowers the filled states of the shell that it acts on and raises the empty ones, so these figures depend on its size.", "Densities of states are of both spins, and are converged to about 5%, except beside narrow peaks and in dips. Those at the Fermi level are averaged over about 0.1 eV, so beside a steep edge they take in its tail.", "The rest of the states lies in shells that aren't named, such as most elements' outer s, or in no orbital, as between the atoms. Most metals' empty p shells aren't projected on, so their neighbours' counts and shares take in part of that weight.", "The empty d shell of Sr is projected on for the shares, and not for the counts.", "The d shell of Sr is wide enough to take in part of the neighbours' states, so its weight at the Fermi level can be too high.", "The remaining notes are on the crystal's structure and ground state.", "r²SCAN+U can choose the wrong magnetic order, or give one to a crystal that really has none."], "caution": "The crystal's structure or ground state is in some doubt; see the notes after the results.", "values": {"filled_shells": {"Mn 3d": {"electrons_per_atom": 4.8, "centre_eV": -4.27, "lower_mark_eV": -5.6, "upper_mark_eV": -1.3}, "Fe 3d": {"electrons_per_atom": 5.6, "centre_eV": -5.88, "lower_mark_eV": -7.0, "upper_mark_eV": -2.1}, "O 2p": {"electrons_per_atom": 5.1, "centre_eV": -2.43, "lower_mark_eV": -5.1, "upper_mark_eV": -0.8}}, "states_at_the_fermi_level_per_eV_per_atom": 0.051, "mean_states_per_eV_per_atom_in_ranges_from_the_fermi_level": {"−1.5 to 0 eV": 0.78, "−0.3 to 0 eV": 0.051, "0 to 0.3 eV": 0.07, "0 to 1.5 eV": 0.058}, "shares_at_the_fermi_level_percent": {"O 2p": 70, "Fe 3d": 16, "Mn 3d": 7, "Sr 4d": 2, "the rest": 5}, "states_at_the_fermi_level_per_eV_per_atom_of_its_element": {"Sr 4d": 0.003, "Mn 3d": 0.03, "Fe 3d": 0.2, "O 2p": 0.061}}, "structure": {"cell": {"a": 5.408, "b": 5.408, "c": 20.034}, "sites": [["Sr", "2a", 0, 0, -0.0003], ["Sr", "2a", 0, 0, 0.1824], ["Sr", "2a", 0, 0, 0.3662], ["Sr", "2b", 0.5, 0, 0.5], ["Sr", "2b", 0.5, 0, 0.6823], ["Sr", "2b", 0.5, 0, 0.8657], ["Mn", "2a", 0, 0, 0.5858], ["Mn", "2a", 0, 0, 0.7791], ["Mn", "2b", 0.5, 0, 0.28], ["Fe", "2b", 0.5, 0, 0.0866], ["O", "2a", 0, 0, 0.4907], ["O", "2a", 0, 0, 0.6835], ["O", "2a", 0, 0, 0.8741], ["O", "2b", 0.5, 0, 0.1825], ["O", "2b", 0.5, 0, 0.3746], ["O", "2b", 0.5, 0, 0.9903], ["O", "8f", 0.2484, 0.2483, 0.5871], ["O", "8f", 0.2504, 0.2497, 0.2784]], "relaxed_in": "r²SCAN+U (U = 1.7 eV on Mn and 2.5 eV on Fe)", "starting_structure": "a calculated one from the Materials Project"}, "ground_state": {"method": "r²SCAN+U", "program": "our DFT code", "energy_above_hull_meV_per_atom": 14, "magnetic_order": "ferrimagnetic", "kind_of_order_is_decided_in_this_method": false}, "notes_on_the_results": {"notes": ["Within 1.5 eV of the Fermi level the density of states, per eV and atom and averaged over about 0.1 eV, is highest (1.29) at −1.40 eV. It stays above half of that from −2.23 to −0.63 eV, which reaches beyond those 1.5 eV. Within 1.5 eV of the Fermi level it is lowest (0.006) at +0.65 eV.", "The remaining notes are on the crystal's structure and ground state.", "The magnetic order is undecided, since the lowest states are too close to rank with confidence.", "The electrons with a U may settle in several states, and this is the lowest that a search found in this cell.", "The crystal comes out as a metal with its U, which suits insulators: a U favours moments, and an order of charges or orbitals that would open a gap can be missed."]}, "run_times": {"this_property": ["Our DFT code, r²SCAN+U single point with density of states, 2 runs (24 atoms, 7×7×7 k-mesh, 2,028-point k-mesh for the density of states, spin-polarised): 6.7 to 7.1 min each on 16 vCPUs (AMD EPYC).", "Of these, the runs added for the analysis of the shells (methods run: r²SCAN+U) used 1.9 vCPU-hours.", "Of these, the runs added for the analysis of the Fermi level (methods run: r²SCAN+U) used 1.8 vCPU-hours.", "A calculation may also rest on runs that weren't added for it."]}}